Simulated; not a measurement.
{"formula": "Sr2GeO4", "space_group": "P2_1/c", "property": "spin–orbit splittings at the band edges", "method": {"name": "r²SCAN with spin–orbit coupling", "program": "dft", "known_error": "In our tests on 11 semiconductors with no atom heavier than tellurium, r²SCAN's split-off energies were typically 5% under the measured ones (in Carrier and Wei, arXiv:cond-mat/0403409), while its gaps are usually too narrow, and its spin splittings have had only one test against measurement (Sakano et al., arXiv:1205.3005)."}, "notes": ["The bands, and so the gap, were made self-consistent with spin–orbit coupling, with no atom moved.", "The crystal has an inversion, which with time reversal keeps every level twofold, so no band's spins are split.", "The remaining notes are on the crystal's structure and ground state.", "The gap in r²SCAN is typically 20 to 30% too narrow, by our tests."], "structure": {"cell": {"a": 5.844, "b": 7.218, "c": 11.096, "beta": 116.92}, "sites": [["Sr", "4e", 0.0193, 0.0028, 0.3002], ["Sr", "4e", 0.2994, 0.6535, 0.571], ["Ge", "4e", 0.347, 0.217, 0.5821], ["O", "4e", 0.1437, 0.1693, 0.138], ["O", "4e", 0.2653, 0.1709, 0.9253], ["O", "4e", 0.2753, 0.5176, 0.061], ["O", "4e", 0.3269, 0.7472, 0.3081]], "relaxed_in": "r²SCAN", "starting_structure": "a calculated one from the Materials Project"}, "values": {"r²SCAN_gap_without_the_coupling_eV": 4.5, "r²SCAN_gap_with_the_coupling_eV": 4.5, "valence_top_at": "Γ", "conduction_bottom_at": "Γ", "valence_spin_splitting_meV": 0, "valence_spin_splitting_coefficient_α_eV_Å": 0, "conduction_spin_splitting_meV": 0, "conduction_spin_splitting_coefficient_α_eV_Å": 0}, "ground_state": {"method": "r²SCAN", "program": "dft", "energy_above_hull_meV_per_atom": 0, "magnetic_order": "none"}, "notes_on_the_results": {"notes": ["Without the coupling, neither edge is a threefold level that lies clear of the other bands, so no split-off energy is given."]}, "run_times": {"this_property": ["r²SCAN+SOC single point with band energies (28 atoms, 24 k-points, with a search for the band edges): 29 min on 16 vCPUs (AMD EPYC)."]}}